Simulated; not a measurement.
{"formula": "CaFe2As2", "space_group": "I4/mmm", "property": "magnetic ground state among collinear orders", "method": {"name": "r²SCAN", "program": "dft", "known_error": "On metals of V to Ni other than oxides and halides in our tests, it told rightly whether a magnet has a net moment or is an antiferromagnet in 82 of 96, made strong magnets' net moments 14% too large on average, and gave moments to 13 of 22 that have no magnetic order. Its competing phases and elements may have used one too. Put on one zero, their energies agreed within 0.13 meV per atom in nine of ten, but about one magnetic run in fifty ended in another state."}, "notes": ["The moments are spins alone, and a site's is that within a sphere whose radius is about 0.4 of its atom's shortest bond.", "r²SCAN puts the magnetic metals Cr, Fe and Co too low in energy beside many of their compounds, so one that has been made can seem unstable, most of all where that element is among its competing phases.", "In square sheets of Fe in tetrahedra, r²SCAN gives moments that are too large, and often a gap. Real crystals with such sheets are mostly metals, with smaller moments or, as in FeSe and LiFeAs, no magnetic order.", "r²SCAN can give a metal moments that are too large, or that the real one lacks, and can choose the wrong order."], "caution": "Some of these results are doubtful; see the notes after them.", "structure": {"cell": {"a": 3.896, "c": 12.245}, "sites": [["Ca", "2a", 0, 0, 0], ["Fe", "4d", 0, 0.5, 0.25], ["As", "4e", 0, 0, 0.3672]], "relaxed_in": "r²SCAN", "starting_structure": "a calculated one from the Materials Project"}, "values": {"magnetic_order": "antiferromagnetic", "kind_of_order_is_decided_in_this_method": true, "net_moment_μB_per_formula_unit": 0.0, "site_moments_μB": {"Fe": [2.8, -2.8]}, "list_of_orders": [{"order": "the ground state's order (spins opposed in half of the Fe–Fe pairs at 2.74 Å, all at 3.88 Å and all at 5.91 Å)", "energy_meV_per_magnetic_atom": -67}, {"order": "spins opposed in half of the Fe–Fe pairs at 2.74 Å, all at 3.88 Å and half at 5.91 Å", "energy_meV_per_magnetic_atom": -53}, {"order": "spins opposed in half of the Fe–Fe pairs at 2.74 Å, all at 3.88 Å and none at 5.91 Å", "energy_meV_per_magnetic_atom": -36}, {"order": "parallel spins", "energy_meV_per_magnetic_atom": 0}, {"order": "spins opposed in all of the Fe–Fe pairs at 2.74 Å, none at 3.88 Å and none at 5.91 Å", "energy_meV_per_magnetic_atom": 184}]}, "ground_state": {"method": "r²SCAN", "program": "dft", "energy_above_hull_meV_per_atom": 7}, "notes_on_the_results": {"notes": ["By their coarse meshes of k-points, the list's energies can be several meV off.", "Spins are opposed in half of the Fe–Fe pairs at 2.75 Å and in all at 3.90 Å.", "This is the lowest state found from 11 collinear starts. The list's distances and energies, per Fe, are from rougher runs with fewer k-points, on the structure relaxed from parallel spins. With the two compared states relaxed and with the full k-points, this state lies 141 meV per Fe below parallel spins. The list leaves out further states, from +18.2 up.", "In its magnetic order, a distortion strains the crystal by up to 2.1%, which is averaged out in the structure that is given."]}}